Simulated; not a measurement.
{"formula": "RbHoBr4", "space_group": "C2/c", "property": "Bader charges", "method": {"name": "r²SCAN+rVV10, with Bader's analysis of the density", "program": "our DFT code", "known_error": "In our tests on ten compounds of lanthanides with 4f in the core, our DFT code's charge on the lanthanide was 0.03 to 0.08 e higher than VASP's, and no other element's differed by more."}, "notes": ["A Bader charge is not an oxidation state: in a salt it's usually smaller, and in an alloy it also counts how the atoms share the space.", "Our own script averages the atoms' charges, and gives any maximum of the density on a bond between two like atoms of a non-metal or metalloid to those atoms.", "The remaining notes are on the crystal's structure and ground state.", "Ho is calculated as trivalent, with its 4f electrons held in the core, so their moment and levels are left out. Its PAW file is pslibrary's, regenerated with an added f projector that was set by agreement with VASP.", "The gap in r²SCAN+rVV10 is usually too narrow, but the 4f levels that are left out, above all Pr's and Tb's, can really lie inside a wide gap, and make the real one narrower still."], "caution": "The crystal's structure or ground state is in some doubt; see the notes after the results.", "structure": {"cell": {"a": 10.585, "b": 15.143, "c": 7.138, "beta": 113.47}, "sites": [["Rb", "4e", 0, 0.2725, 0.25], ["Ho", "4e", 0, 0.9271, 0.25], ["Br", "8f", 0.1557, 0.0648, 0.173], ["Br", "8f", 0.178, 0.1938, 0.721]], "relaxed_in": "r²SCAN+rVV10", "starting_structure": "a calculated one from the Alexandria database"}, "values": {"mean_charges_e": {"Rb": 0.87, "Ho": 2.03, "Br": -0.72}, "mean_basin_volumes_Å3": {"Rb": 28.8, "Ho": 15.5, "Br": 41.2}}, "ground_state": {"method": "r²SCAN+rVV10", "program": "our DFT code", "energy_above_hull_meV_per_atom": 56, "magnetic_order_without_4f_moments": "none"}, "notes_on_the_results": {"notes": ["The basins leave out 20% of the cell, where the density is under 0.001 electrons per bohr³.", "The remaining notes are on the crystal's structure and ground state.", "The crystal's relaxation moved far from the starting structure."]}, "run_times": {"this_property": ["Our DFT code, r²SCAN+rVV10 single point with Bader charges (12 atoms, 80 k-points): 17 s on 16 vCPUs (Intel Xeon)."]}}